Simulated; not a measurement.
{"step": "CH2C(N)NH2* → CH2C(N)NH* + H*", "face": "NiSi(111)", "about": "Part of a network of reactions for the thermal atomic layer deposition of NiSi on itself. The slab was cut from the crystal at rev-vdW-DF2's lattice (a = 5.156, b = 3.364, c = 5.600 Å), and is 8.2 Å thick, with its lowest 57% of atoms held and Ni and Si outermost. In rev-vdW-DF2 it had the lowest surface energy, by only 1 to 3%, of 39 endings of 9 low-index faces that aren't polar, each in its smallest cell, at chemical potentials midway between those of the film's equilibria with its two neighbouring solids. In rev-vdW-DF2's tests of this slab with Cl, CO and an adatom, a finer k-mesh than the energies' moved an energy of adsorption by up to 0.01 eV (0.8%), a wider cell (where the site was the same) by 0.009 eV (0.7%), and more held layers by 0.03 eV (2.3%), where the percentages are of those energies' mean size.", "method": "Plane-wave PAW DFT in our DFT code. rev-vdW-DF2 made the structures and vibrations, from starts that learned potentials proposed, and r²SCAN+rVV10, optB88-vdW and RPBE are single points on those structures. optB88-vdW is close kin to rev-vdW-DF2, so their agreement shows little, and RPBE has no dispersion, so it binds large fragments too weakly. A star marks what is adsorbed. Each fragment is alone in its cell on a clean face, where a film that grows is crowded and rough. Energies are electronic, with no zero-point energy unless they say so. The slab is Ni42Si48, with its lowest 51 atoms held, in a cell of 1.16 nm² by 25 Å, with a dipole correction. Its k-mesh is 2×2 shifted for structures and 3×3 shifted for energies, which are extrapolated from a Gaussian smearing of 0.2 eV. Each energy had a search for lower electronic states. rev-vdW-DF2's also tested for a magnet, and the other methods have spin only where it found one. Wavenumbers are with the slab held still, so by the reduced mass the stretch of a bond to one of its atoms is too low, by up to about half where that atom is much the lighter. Reactants and products are each at their lowest found, and apart, from runs that aren't among those timed here. Atoms count as bonded within 1.22 times the sum of their covalent radii plus 0.1 Å, and hollows of different stacking aren't told apart.", "search": "The learned potential PET-MAD began 18 scans and 40 guesses with the bonds half made, and refined the lowest, which it also tried at 24 other places. Another learned potential climbed from 32 copies of the lowest tops. DFT tried 3 of the lowest paths, and a lower one may exist. Moves between sites and conformers are taken to be faster than the step. One calculator jumped between all these structures, which is the likely cause of any warning on its trajectory's energy.", "known_errors": ["Against 15 barriers of small molecules on Ru, Rh, Ir and NiAl, derived from measurements (three are those of functionals that match molecular beams, one of them RPBE), the mean absolute error was 0.41 eV (46% of the mean size) in rev-vdW-DF2, 0.50 (55%) in r²SCAN+rVV10, 0.35 (39%) in optB88-vdW and 0.16 (18%) in RPBE. On average rev-vdW-DF2 put the 7 from the gas 0.56 eV (77%) too low, the 5 splittings on the surface 0.29 eV (31%) too low and the 3 recombinations 0.28 eV (22%) too high. In rev-vdW-DF2, 29 differences between them of over 0.2 eV (0.87 on average) were 58% off, and 86% had the right sign. So rev-vdW-DF2 missed our pass mark (0.2 eV and 25%, with differences under 50% off and 85% right in sign). RPBE met it. Trends between faces are barely tested. No measured case had a halogen, a precursor or a large ligand, or was on Mo or a silicide.", "A random 162 steps were searched again on PET-MAD alone, about three times as hard and from another seed. In rev-vdW-DF2 its top was over 0.1 eV lower (about 14% of a typical barrier) in 24, and that much higher in 11. Only 10 of the lower ones were converged saddles that lead to the products, and those were at most 0.5 eV lower.", "As a test of the program alone, VASP made r²SCAN+rVV10 single points on the same structures for 1099 steps of smaller fragments without spin. Its barriers differed from our DFT code's by a mean 0.004 eV (0.6% of their mean size), and by at most 0.03."], "outcome": "The top is a saddle that was converged on DFT's forces, with a negative curvature along its mode. DFT relaxations from its two sides gave the structures before and after it. Those could stop at 0.05 eV/Å, so either may be a shelf and no true minimum.", "top_above_the_reactants_eV": {"rev-vdW-DF2": 1.1, "r²SCAN+rVV10": 1.05, "optB88-vdW": 1.17, "RPBE": 1.28, "range": "0.23 eV, 20% of their mean size (0.12 eV without RPBE)"}, "reaction_energy_eV": {"rev-vdW-DF2": -0.37, "r²SCAN+rVV10": -0.51, "optB88-vdW": -0.41, "RPBE": -0.26, "range": "0.25 eV, 65% of their mean size (0.14 eV without RPBE)", "signs": "agree"}, "rates": {"about": "By transition-state theory, at kT/h over the highest in free energy of the top and the two sides, with no tunnelling, diffusion or count of equivalent paths. Where two fragments meet, a constant is per site, and is to be multiplied by both coverages. The adsorbate's atoms vibrate harmonically on a rigid slab, with imaginary modes and those under 50 cm⁻¹ raised to that, which understates the entropy of what is loosely bound.", "°C": [200, 300, 400], "forward": {"rev-vdW-DF2_zero_point_change_to_the_top_eV": -0.18, "rev-vdW-DF2_prefactor_over_the_top_at_300_°C_per_s": "1.6e+12", "log10_rate_constant_per_s": {"rev-vdW-DF2": [2.4, 4.2, 5.4], "r²SCAN+rVV10": [3.0, 4.6, 5.7], "optB88-vdW": [1.7, 3.5, 4.8], "RPBE": [0.5, 2.5, 4.0], "range": [2.5, 2.1, 1.7], "range_without_RPBE": [1.3, 1.1, 0.9]}}, "backward": {"rev-vdW-DF2_zero_point_change_to_the_top_eV": -0.09, "rev-vdW-DF2_prefactor_over_the_top_at_300_°C_per_s": "8.2e+12", "log10_rate_constant_per_s": {"rev-vdW-DF2": [-1.9, 0.7, 2.6], "r²SCAN+rVV10": [-2.8, 0.0, 1.9], "optB88-vdW": [-3.0, -0.2, 1.8], "RPBE": [-2.6, 0.1, 2.1], "range": [1.1, 0.9, 0.8], "range_without_RPBE": [1.1, 0.9, 0.8]}}}, "in_rev-vdW-DF2": {"apart": {"CH2C(N)NH2*": "C to 1 Si; N to 1 Ni and 1 Si", "CH2C(N)NH*": "C to 1 Si; N to 1 Ni and 1 Si; N to 1 Si", "H*": "H to 1 Si"}, "along_the_path": {"before": {"eV_against_the_top_on_the_structures_mesh": -1.1, "parting_N6–H7_Å": 1.02, "bonded": "C to 1 Si; N to 1 Ni and 1 Si"}, "top": {"eV_against_the_top_on_the_structures_mesh": 0.0, "parting_N6–H7_Å": 1.47, "bonded": "C to 1 Si; N to 1 Ni and 1 Si; N to 1 Si; H to 1 Si"}, "after": {"eV_against_the_top_on_the_structures_mesh": -1.46, "parting_N6–H7_Å": 3.59, "bonded": "C to 1 Si; N to 1 Ni and 1 Si; N to 1 Si; H to 1 Si"}}, "at_the_top": {"bonds_to_the_slab_Å": {"C1–Si(s)": [2.0], "N5–Si(s)": [1.74], "N5–Ni(s)": [1.93], "N6–Si(s)": [1.94], "H7–Si(s)": [1.89]}, "own_bonds_Å": {"C1–H2": 1.1, "C1–H3": 1.1, "C1–C4": 1.47, "C4–N5": 1.31, "C4–N6": 1.4, "N6–H8": 1.03}, "bader_charge_e": -1.86, "bader_charges_e": {"C1": -0.53, "H2": 0.03, "H3": 0.05, "C4": 0.96, "N5": -1.56, "N6": -1.28, "H7": 0.09, "H8": 0.38}, "work_function_eV": {"clean": 4.92, "with_it": 4.23}, "d_band_centre_of_the_bonded_atoms_when_clean_eV": -2.02, "largest_move_of_a_slab_atom_Å": 0.77, "wavenumbers_cm-1": "1353i 202 249 285 357 393 431 499 635 686 717 754 851 980 1014 1045 1065 1182 1278 1401 1492 2970 3036 3350", "structure_Å": "C1 0.00 0.00 1.76; H2 0.58 0.67 2.40; H3 -0.08 -1.00 2.21; C4 -1.32 0.54 1.38; N5 -2.22 -0.16 0.74; N6 -1.60 1.91 1.42; H7 -3.05 1.93 1.16; H8 -1.13 2.43 2.17; Si(s) 0.94 -0.25 0.01; Si(s) -2.20 -1.59 -0.25; Ni(s) -3.77 0.60 -0.12; Si(s) -1.34 2.70 -0.33; Si(s) -4.08 2.83 -0.14"}}, "notes_on_the_results": {"doubts": ["The top moves an atom of the slab by 0.77 Å, so it doesn't simply lie on the face as that was cut."]}, "run_times": ["a search for a fragment's poses with the learned potential PET-MAD (98 atoms): 617 s on 16 vCPUs (AMD EPYC).", "a search for a step's saddles with the learned potential PET-MAD (98 atoms): 707 s on 16 vCPUs (Intel Xeon).", "rev-vdW-DF2 search for a saddle and its ends in our DFT code, with the learned potential PET-MAD choosing the steps (98 atoms): 1,088 s on 16 vCPUs (Intel Xeon).", "rev-vdW-DF2 relaxation of a slab in our DFT code (90 atoms): 40 s on 16 vCPUs (AMD EPYC).", "rev-vdW-DF2 single point on a slab in our DFT code, with a search for lower electronic states, 3 runs (90 to 98 atoms): 27 to 719 s each on 16 vCPUs (AMD EPYC, Intel Xeon).", "r²SCAN+rVV10 single point on a slab in our DFT code, with a search for lower electronic states, 2 runs (90 to 98 atoms): 126 to 180 s each on 16 vCPUs (AMD EPYC).", "optB88-vdW single point on a slab in our DFT code, with a search for lower electronic states, 2 runs (90 to 98 atoms): 44 to 59 s each on 16 vCPUs (AMD EPYC).", "RPBE single point on a slab in our DFT code, with a search for lower electronic states, 2 runs (90 to 98 atoms): 29 to 167 s each on 16 vCPUs (AMD EPYC, Intel Xeon).", "searches for saddles and their ends with a learned potential, and not DFT (98 atoms): 20 s on one shared H100.", "rev-vdW-DF2 force constants of an adsorbate by finite differences in our DFT code, 2 runs (98 atoms): 327 to 378 s each on 16 vCPUs (AMD EPYC)."]}